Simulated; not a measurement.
{"material": "ZrNi₂Si₂ on CdS(000-1)", "family": "metallic compounds on III–V and II–VI semiconductors", "design": {"semiconductor": "CdS", "face": "(000-1)", "contact": "ZrNi2Si2"}, "name": "ZrNi₂Si₂ on CdS(000-1)", "semiconductor": "CdS", "semiconductor_face": "(000-1)", "contact": "ZrNi2Si2", "contact_structure": "relaxed from COD 1530965", "contact_space_group": "I4/mmm", "spin": "none, so any magnetic order is left out", "terminating_element": null, "segregated_element": null, "method": "Periodic cells of alternating semiconductor and contact, each with two interfaces and its own orientation of the contact, which takes the strain. The learned potential PET-MAD chose each cell's endings and arrangement. Our DFT code then relaxed all but the semiconductor's middle in r²SCAN (PAW, 480 eV). A barrier joins r²SCAN's Fermi level to the bulk's HSE06 band edges through the electrostatic potential in that middle, with spin–orbit coupling in the valence edge. It is the named face's, and the interface energy is the mean of that face's and the opposite one's. The interface energy is against the bulk semiconductor and the strained contact, whose strain energy is the learned potential's, at the chemical potentials given, which are in the middle of any range that is left free, and against the pure element for any added atoms. That with no reservoir has each cell at the potentials that favour it least, of those that the two crystals allow. A relaxation has settled once its forces are under 0.12 eV/Å and the next step promises under 0.03 eV, or once they are under 0.35 eV/Å and two steps have gained under 0.03 eV.", "check_against_measurements": {"summary": "This method failed its comparison with measurements on such contacts. Against 47 published barriers of cleanly laid contacts on III–V crystals, nearly all pure metals and two on an antimony-covered face, it was 0.30 eV off (root mean square), and 0.19 eV too low on average. The difference between two contacts on one crystal was 0.22 eV off, which is worse than the 0.17 eV of predicting none, though the difference between two semiconductors under one metal did beat that. These compounds, the ordered alloys and interface energies are unchecked. So these values are this method's, and aren't known to be a real contact's.", "properties": {}}, "notes": ["on this polar face the barrier is rough, as the potential's slope in the semiconductor's middle is followed in a straight line to the face", "every interface is clean and at 0 K; the search lets the outer 3 to 4 Å of each crystal mix, which for a reactive metal can take up most or all of the contact, as that may be only 11 Å thick", "the search is short and can miss the lowest arrangement, and the barriers have no image lowering or band bending", "the k-mesh is shifted to leave out the zone's centre, so states at a band's very edge aren't sampled; a negative barrier means that the Fermi level lies in the band, and its size is rough", "VASP supplied the band edges' small steps from the k-mesh to the true extrema, and the spin–orbit shift", "the search could add or remove outer atoms, so the element that meets the contact needn't be the one that usually ends this face", "the comparison with measurements above has no II–VI crystal; in a separate one, electron barriers on ZnS, ZnTe and CdTe were nearly 0.4 eV too low"], "caution": "Some of these results are doubtful; see the notes after them.", "electron_barrier_eV": 0.34, "hole_barrier_eV": 1.82, "hse06_band_gap_eV": 2.16, "interface_energy_J_per_m2": 0.33, "interface_energy_with_no_reservoir_J_per_m2": 2.65, "values_are": "means over the cells", "cells_without_a_result": 0, "barrier_standard_error_eV": 0.3, "barrier_standard_error_is": "from these cells' scatter", "chemical_potentials_against_the_elements_eV": {"Cd": -0.81, "S": -0.81, "Zr": -1.41, "Ni": -0.71, "Si": -0.71}, "cells": [{"contact_face": "(101)", "contact_strains_percent": [0.8, -3.7], "area_angstrom2": 75.3, "formula": "Cd34Ni32S40Si32Zr22", "electron_barrier_eV": 0.49, "hole_barrier_eV": 1.68, "interface_energy_J_per_m2": 0.32, "rough_electron_barrier_at_the_opposite_face_eV": 0.02, "depth_of_the_deepest_atom_whose_bonding_differs_from_the_bulks_angstrom": 3.8, "k_mesh": [4, 4, 1], "largest_force_eV_per_angstrom": 0.065, "relaxation_settled": true, "thickest_mixed_layer_angstrom": 0.4, "contact_atoms": 86, "contact_atoms_over_3.6_angstrom_from_the_semiconductors": 58, "structure_from_the_learned_potential": {"lattice_angstrom": [[6.256, 3.612, 0.0], [-8.341, 7.223, 0.0], [-1.799, 2.062, 40.495]], "species": ["Ni", "Ni", "Ni", "Ni", "Si", "Si", "Si", "Si", "Si", "Si", "Si", "Si", "Ni", "Ni", "Ni", "Ni", "Zr", "Zr", "Zr", "Zr", "S", "S", "S", "S", "Zr", "S", "Cd", "Cd", "Cd", "Cd", "S", "Cd", "S", "S", "S", "S", "Cd", "Cd", "Cd", "Cd", "Cd", "S", "S", "S", "S", "S", "Cd", "Cd", "Cd", "Cd", "Cd", "S", "S", "S", "S", "S", "Cd", "Cd", "Cd", "Cd", "Cd", "S", "S", "S", "S", "S", "Cd", "Cd", "Cd", "Cd", "Cd", "S", "S", "S", "S", "S", "Cd", "Cd", "Cd", "Cd", "Cd", "S", "S", "S", "S", "S", "Cd", "Cd", "Cd", "Cd", "S", "S", "Zr", "S", "S", "S", "Zr", "Zr", "Zr", "Zr", "Ni", "Ni", "Ni", "Ni", "Si", "Si", "Si", "Si", "Si", "Si", "Si", "Si", "Ni", "Ni", "Ni", "Ni", "Zr", "Zr", "Zr", "Zr", "Ni", "Ni", "Ni", "Ni", "Si", "Si", "Si", "Si", "Si", "Si", "Si", "Si", "Ni", "Ni", "Ni", "Ni", "Zr", "Zr", "Zr", "Zr", "Ni", "Ni", "Ni", "Ni", "Si", "Si", "Si", "Si", "Si", "Si", "Si", "Si", "Ni", "Ni", "Ni", "Ni", "Zr", "Zr", "Zr", "Zr"], "cartesian_positions_angstrom": [[-5.992, 4.927, -15.138], [-2.867, 6.709, -15.102], [1.289, 3.14, -15.048], [-1.83, 1.327, -15.049], [-1.931, 8.718, -14.757], [-5.058, 6.896, -14.699], [-0.905, 3.317, -14.649], [2.255, 5.1, -14.601], [-6.185, 8.712, -13.77], [-2.96, 10.592, -13.767], [1.202, 7.041, -13.75], [-2.014, 5.14, -13.639], [-0.981, 7.08, -13.396], [0.016, 1.735, -13.206], [3.171, 3.414, -13.221], [-4.171, 5.391, -13.198], [-6.842, 6.22, -12.608], [-3.625, 8.174, -12.633], [0.489, 4.624, -12.57], [-2.659, 2.674, -12.522], [-1.395, 7.764, -11.351], [-0.399, 2.623, -11.165], [-4.746, 6.403, -11.166], [3.909, 3.011, -11.149], [1.916, 1.579, -10.988], [1.841, 5.82, -10.708], [-0.013, 7.171, -9.114], [-2.062, 10.475, -9.624], [2.177, 3.982, -8.762], [-4.082, 7.162, -8.655], [2.085, 1.333, -8.348], [-2.1, 3.442, -8.533], [-0.091, 4.841, -8.019], [-2.037, 8.424, -8.055], [-4.211, 4.722, -8.038], [4.452, 4.659, -8.017], [-6.256, 8.427, -5.5], [-4.17, 4.816, -5.5], [-2.085, 8.427, -5.5], [4.17, 4.816, -5.5], [0.0, 4.816, -5.5], [-4.17, 7.223, -4.666], [-2.085, 3.612, -4.666], [0.0, 7.223, -4.666], [0.0, 0.0, -4.666], [2.085, 3.612, -4.666], [-4.17, 7.223, -2.112], [-2.085, 3.612, -2.112], [0.0, 7.223, -2.112], [0.0, 0.0, -2.112], [2.085, 3.612, -2.112], [-6.256, 8.427, -1.277], [-4.17, 4.816, -1.277], [-2.085, 8.427, -1.277], [4.17, 4.816, -1.277], [0.0, 4.816, -1.277], [-6.256, 8.427, 1.277], [-4.17, 4.816, 1.277], [-2.085, 8.427, 1.277], [4.17, 4.816, 1.277], [0.0, 4.816, 1.277], [-4.17, 7.223, 2.112], [-2.085, 3.612, 2.112], [0.0, 7.223, 2.112], [0.0, 0.0, 2.112], [2.085, 3.612, 2.112], [-4.17, 7.223, 4.666], [-2.085, 3.612, 4.666], [0.0, 7.223, 4.666], [0.0, 0.0, 4.666], [2.085, 3.612, 4.666], [-6.256, 8.427, 5.5], [-4.17, 4.816, 5.5], [-2.085, 8.427, 5.5], [4.17, 4.816, 5.5], [0.0, 4.816, 5.5], [4.212, 4.841, 8.003], [-0.056, 4.859, 8.01], [-2.186, 8.291, 8.052], [-6.184, 8.34, 8.071], [-4.237, 4.971, 8.085], [-2.095, 10.745, 8.726], [2.086, 3.629, 8.724], [-2.15, 3.643, 8.81], [0.005, 7.234, 8.912], [-4.183, 7.279, 9.262], [2.998, 3.208, 10.964], [-2.144, 4.42, 11.199], [-2.618, 10.427, 11.215], [-0.062, 6.202, 11.261], [1.488, 1.128, 11.641], [-4.56, 5.176, 12.129], [-4.59, 7.774, 12.378], [-2.04, 7.994, 12.653], [1.806, 4.649, 12.749], [-1.222, 2.607, 12.78], [1.088, 2.349, 13.898], [4.171, 4.151, 13.935], [-2.904, 5.835, 14.048], [0.16, 7.832, 14.045], [-2.594, 8.712, 14.674], [-1.516, 3.345, 14.818], [-5.669, 6.946, 14.819], [1.614, 5.168, 14.843], [-7.863, 7.062, 15.028], [-4.757, 8.893, 15.072], [-0.536, 5.309, 15.207], [-3.676, 3.482, 15.257], [-0.575, 1.68, 16.096], [2.531, 3.5, 16.106], [-1.624, 7.16, 16.132], [-4.742, 5.361, 16.132], [-0.702, 9.145, 16.509], [-3.803, 7.348, 16.532], [0.349, 3.683, 16.554], [3.498, 5.473, 16.558], [1.851, 1.092, 17.409], [-2.301, 4.719, 17.452], [4.99, 2.89, 17.378], [0.819, 6.524, 17.446], [2.3, 3.94, 18.303], [-1.866, 7.57, 18.316], [-0.828, 2.135, 18.298], [-4.998, 5.765, 18.318], [0.126, 4.099, 18.783], [-4.041, 7.721, 18.764], [3.252, 5.908, 18.782], [-0.917, 9.527, 18.76], [-0.946, 5.97, 19.628], [3.224, 2.355, 19.611], [-4.075, 4.165, 19.626], [0.087, 0.546, 19.61], [1.046, 2.507, 20.097], [-3.122, 6.13, 20.106], [4.17, 4.318, 20.098], [0.002, 7.936, 20.105], [-5.804, 7.154, 20.959], [-1.638, 3.55, 20.978], [-2.676, 8.958, 20.961], [1.489, 5.354, 20.975], [2.977, 2.77, 21.826], [-1.182, 6.378, 21.848], [-0.149, 0.974, 21.823], [-4.314, 4.572, 21.846], [0.802, 2.939, 22.315], [-3.36, 6.535, 22.323], [3.922, 4.743, 22.309], [-0.232, 8.339, 22.325], [-0.269, 4.802, 23.192], [-4.442, 8.396, 23.155], [-3.405, 2.99, 23.189], [-7.564, 6.598, 23.137], [1.729, 1.332, 23.613], [-2.444, 4.947, 23.648], [4.856, 3.13, 23.573], [0.682, 6.761, 23.672], [-5.126, 5.984, 24.5], [-0.96, 2.372, 24.478], [-2.005, 7.796, 24.527], [2.158, 4.185, 24.511]]}, "structure_relaxed_in_r2scan": {"lattice_angstrom": [[6.256, 3.612, 0.0], [-8.341, 7.223, 0.0], [-1.791, 2.07, 40.496]], "species": ["Ni", "Ni", "Ni", "Ni", "Si", "Si", "Si", "Si", "Si", "Si", "Si", "Si", "Ni", "Ni", "Ni", "Ni", "Zr", "Zr", "Zr", "Zr", "S", "S", "S", "S", "Zr", "S", "Cd", "Cd", "Cd", "Cd", "S", "Cd", "S", "S", "S", "S", "Cd", "Cd", "Cd", "Cd", "Cd", "S", "S", "S", "S", "S", "Cd", "Cd", "Cd", "Cd", "Cd", "S", "S", "S", "S", "S", "Cd", "Cd", "Cd", "Cd", "Cd", "S", "S", "S", "S", "S", "Cd", "Cd", "Cd", "Cd", "Cd", "S", "S", "S", "S", "S", "Cd", "Cd", "Cd", "Cd", "Cd", "S", "S", "S", "S", "S", "Cd", "Cd", "Cd", "Cd", "S", "S", "Zr", "S", "S", "S", "Zr", "Zr", "Zr", "Zr", "Ni", "Ni", "Ni", "Ni", "Si", "Si", "Si", "Si", "Si", "Si", "Si", "Si", "Ni", "Ni", "Ni", "Ni", "Zr", "Zr", "Zr", "Zr", "Ni", "Ni", "Ni", "Ni", "Si", "Si", "Si", "Si", "Si", "Si", "Si", "Si", "Ni", "Ni", "Ni", "Ni", "Zr", "Zr", "Zr", "Zr", "Ni", "Ni", "Ni", "Ni", "Si", "Si", "Si", "Si", "Si", "Si", "Si", "Si", "Ni", "Ni", "Ni", "Ni", "Zr", "Zr", "Zr", "Zr"], "cartesian_positions_angstrom": [[-5.988, 4.931, -15.134], [-2.865, 6.711, -15.09], [1.291, 3.138, -15.051], [-1.82, 1.32, -15.048], [-1.925, 8.701, -14.744], [-5.051, 6.894, -14.701], [-0.901, 3.314, -14.661], [2.253, 5.108, -14.623], [-6.184, 8.717, -13.767], [-2.957, 10.586, -13.773], [1.191, 7.038, -13.758], [-1.996, 5.145, -13.653], [-0.98, 7.084, -13.37], [0.008, 1.742, -13.201], [3.156, 3.434, -13.237], [-4.156, 5.377, -13.211], [-6.822, 6.223, -12.606], [-3.649, 8.16, -12.621], [0.517, 4.605, -12.583], [-2.666, 2.689, -12.55], [-1.418, 7.788, -11.329], [-0.428, 2.633, -11.152], [-4.723, 6.355, -11.163], [3.88, 3.034, -11.174], [1.87, 1.601, -10.972], [1.84, 5.82, -10.708], [0.007, 7.174, -9.126], [-2.052, 10.394, -9.727], [2.212, 3.982, -8.766], [-4.09, 7.177, -8.68], [2.101, 1.347, -8.325], [-2.086, 3.441, -8.511], [-0.071, 4.842, -8.005], [-2.028, 8.415, -8.035], [-4.193, 4.725, -8.018], [4.476, 4.663, -7.99], [-6.256, 8.427, -5.5], [-4.17, 4.816, -5.5], [-2.085, 8.427, -5.5], [4.17, 4.816, -5.5], [0.0, 4.816, -5.5], [-4.17, 7.223, -4.666], [-2.085, 3.612, -4.666], [0.0, 7.223, -4.666], [0.0, 0.0, -4.666], [2.085, 3.612, -4.666], [-4.17, 7.223, -2.112], [-2.085, 3.612, -2.112], [0.0, 7.223, -2.112], [0.0, 0.0, -2.112], [2.085, 3.612, -2.112], [-6.256, 8.427, -1.277], [-4.17, 4.816, -1.277], [-2.085, 8.427, -1.277], [4.17, 4.816, -1.277], [0.0, 4.816, -1.277], [-6.256, 8.427, 1.277], [-4.17, 4.816, 1.277], [-2.085, 8.427, 1.277], [4.17, 4.816, 1.277], [0.0, 4.816, 1.277], [-4.17, 7.223, 2.112], [-2.085, 3.612, 2.112], [0.0, 7.223, 2.112], [0.0, 0.0, 2.112], [2.085, 3.612, 2.112], [-4.17, 7.223, 4.666], [-2.085, 3.612, 4.666], [0.0, 7.223, 4.666], [0.0, 0.0, 4.666], [2.085, 3.612, 4.666], [-6.256, 8.427, 5.5], [-4.17, 4.816, 5.5], [-2.085, 8.427, 5.5], [4.17, 4.816, 5.5], [0.0, 4.816, 5.5], [4.201, 4.818, 8.012], [-0.06, 4.857, 8.022], [-2.185, 8.292, 8.06], [-6.197, 8.335, 8.081], [-4.241, 4.968, 8.086], [-2.101, 10.742, 8.738], [2.073, 3.619, 8.71], [-2.159, 3.626, 8.787], [0.006, 7.229, 8.904], [-4.187, 7.265, 9.21], [2.984, 3.206, 10.979], [-2.188, 4.399, 11.189], [-2.621, 10.412, 11.258], [-0.098, 6.181, 11.274], [1.495, 1.127, 11.648], [-4.578, 5.193, 12.125], [-4.606, 7.795, 12.462], [-2.037, 7.96, 12.687], [1.796, 4.67, 12.744], [-1.224, 2.602, 12.786], [1.081, 2.379, 13.92], [4.167, 4.15, 13.975], [-2.918, 5.818, 14.081], [0.182, 7.826, 14.08], [-2.593, 8.715, 14.697], [-1.523, 3.357, 14.82], [-5.652, 6.925, 14.829], [1.624, 5.174, 14.847], [-7.855, 7.067, 15.059], [-4.763, 8.902, 15.089], [-0.528, 5.31, 15.209], [-3.671, 3.478, 15.286], [-0.574, 1.694, 16.102], [2.523, 3.508, 16.119], [-1.627, 7.153, 16.143], [-4.734, 5.358, 16.159], [-0.707, 9.142, 16.531], [-3.809, 7.359, 16.559], [0.343, 3.689, 16.56], [3.502, 5.472, 16.571], [1.857, 1.088, 17.418], [-2.299, 4.714, 17.447], [4.992, 2.881, 17.382], [0.826, 6.517, 17.441], [2.308, 3.938, 18.304], [-1.859, 7.571, 18.321], [-0.824, 2.134, 18.299], [-4.992, 5.763, 18.326], [0.131, 4.099, 18.785], [-4.043, 7.72, 18.779], [3.255, 5.906, 18.79], [-0.915, 9.528, 18.77], [-0.945, 5.975, 19.632], [3.222, 2.364, 19.615], [-4.073, 4.174, 19.633], [0.09, 0.558, 19.611], [1.039, 2.524, 20.108], [-3.123, 6.145, 20.116], [4.169, 4.328, 20.112], [-0.002, 7.945, 20.114], [-5.8, 7.162, 20.971], [-1.634, 3.557, 20.994], [-2.675, 8.965, 20.968], [1.491, 5.362, 20.983], [2.986, 2.768, 21.827], [-1.178, 6.374, 21.845], [-0.137, 0.97, 21.819], [-4.307, 4.573, 21.844], [0.81, 2.94, 22.321], [-3.354, 6.537, 22.331], [3.93, 4.742, 22.316], [-0.228, 8.335, 22.33], [-0.264, 4.811, 23.196], [-4.434, 8.408, 23.169], [-3.402, 2.997, 23.194], [-7.559, 6.607, 23.148], [1.731, 1.346, 23.615], [-2.444, 4.955, 23.652], [4.86, 3.145, 23.583], [0.682, 6.772, 23.672], [-5.118, 5.997, 24.515], [-0.947, 2.374, 24.485], [-1.998, 7.809, 24.539], [2.17, 4.195, 24.52]]}}, {"contact_face": "(001)", "contact_strains_percent": [-2.7, -3.7], "area_angstrom2": 105.4, "formula": "Cd49Ni48S59Si48Zr33", "electron_barrier_eV": -0.24, "hole_barrier_eV": 2.4, "interface_energy_J_per_m2": 0.37, "rough_electron_barrier_at_the_opposite_face_eV": -0.12, "depth_of_the_deepest_atom_whose_bonding_differs_from_the_bulks_angstrom": 3.7, "k_mesh": [4, 2, 1], "largest_force_eV_per_angstrom": 0.087, "relaxation_settled": true, "thickest_mixed_layer_angstrom": 0.9, "contact_atoms": 129, "contact_atoms_over_3.6_angstrom_from_the_semiconductors": 103, "structure_from_the_learned_potential": {"lattice_angstrom": [[6.256, 3.612, 0.0], [-10.426, 10.835, 0.0], [-4.996, 0.223, 42.841]], "species": ["Ni", "Ni", "Ni", "Ni", "Ni", "Ni", "Ni", "Ni", "Ni", "Ni", "Ni", "Ni", "Ni", "Ni", "Ni", "Ni", "Si", "Si", "Si", "Si", "Si", "Si", "Si", "Si", "Zr", "Zr", "Zr", "Zr", "Zr", "Zr", "Zr", "Zr", "S", "S", "S", "S", "S", "S", "S", "Zr", "S", "Cd", "Cd", "Cd", "Cd", "Cd", "S", "Cd", "Cd", "S", "S", "S", "S", "S", "S", "Cd", "Cd", "Cd", "Cd", "Cd", "Cd", "Cd", "S", "S", "S", "S", "S", "S", "S", "Cd", "Cd", "Cd", "Cd", "Cd", "Cd", "Cd", "S", "S", "S", "S", "S", "S", "S", "Cd", "Cd", "Cd", "Cd", "Cd", "Cd", "Cd", "S", "S", "S", "S", "S", "S", "S", "Cd", "Cd", "Cd", "Cd", "Cd", "Cd", "Cd", "S", "S", "S", "S", "S", "S", "S", "Cd", "Cd", "Cd", "Cd", "Cd", "Cd", "Cd", "S", "S", "S", "S", "S", "S", "S", "Cd", "Cd", "Cd", "Cd", "Cd", "Cd", "Cd", "S", "S", "S", "S", "S", "S", "S", "S", "S", "Zr", "Zr", "Zr", "Zr", "Zr", "Zr", "Zr", "Zr", "Si", "Si", "Si", "Si", "Si", "Si", "Si", "Si", "Ni", "Ni", "Ni", "Ni", "Ni", "Ni", "Ni", "Ni", "Ni", "Ni", "Ni", "Ni", "Ni", "Ni", "Ni", "Ni", "Si", "Si", "Si", "Si", "Si", "Si", "Si", "Si", "Zr", "Zr", "Zr", "Zr", "Zr", "Zr", "Zr", "Zr", "Si", "Si", "Si", "Si", "Si", "Si", "Si", "Si", "Ni", "Ni", "Ni", "Ni", "Ni", "Ni", "Ni", "Ni", "Ni", "Ni", "Ni", "Ni", "Ni", "Ni", "Ni", "Ni", "Si", "Si", "Si", "Si", "Si", "Si", "Si", "Si", "Zr", "Zr", "Zr", "Zr", "Zr", "Zr", "Zr", "Zr", "Si", "Si", "Si", "Si", "Si", "Si", "Si", "Si"], "cartesian_positions_angstrom": [[-3.596, 8.664, -15.791], [-0.412, 10.497, -15.769], [-1.08, 7.984, -15.761], [3.251, 4.174, -15.735], [2.578, 1.665, -15.733], [-6.063, 9.383, -15.737], [1.409, 7.336, -15.742], [0.07, 2.344, -15.717], [-1.755, 5.506, -15.728], [0.743, 4.844, -15.713], [-4.222, 6.199, -15.724], [-8.54, 10.026, -15.682], [-2.944, 11.202, -15.695], [-2.387, 3.031, -15.7], [5.708, 3.451, -15.637], [-5.379, 11.853, -15.63], [-1.999, 9.552, -14.571], [1.676, 3.274, -14.507], [-0.169, 6.437, -14.498], [-3.32, 4.625, -14.377], [-5.129, 7.794, -14.378], [4.772, 5.053, -14.33], [-6.998, 10.939, -14.304], [-3.78, 12.736, -14.166], [-4.498, 10.232, -13.462], [-7.554, 8.39, -13.447], [0.966, 0.84, -13.388], [-0.896, 3.932, -13.36], [-2.727, 7.068, -13.364], [2.357, 5.808, -13.334], [0.531, 8.97, -13.336], [4.138, 2.586, -13.265], [-2.118, 9.489, -12.34], [-0.16, 6.461, -12.263], [1.677, 3.27, -12.25], [-5.761, 11.386, -11.447], [-2.392, 3.133, -11.483], [-4.163, 6.225, -11.428], [5.701, 4.009, -11.316], [-3.68, 12.649, -11.438], [-7.557, 8.746, -10.91], [-4.21, 7.18, -9.138], [-2.261, 3.613, -9.082], [-6.256, 10.744, -9.004], [-1.91, 10.912, -8.823], [-0.092, 0.085, -8.752], [-4.13, 12.065, -8.162], [2.03, 3.59, -8.493], [-0.041, 7.239, -8.455], [-2.167, 8.479, -8.178], [-0.136, 4.763, -8.153], [-8.318, 11.982, -8.111], [-4.189, 4.832, -8.029], [4.086, 4.881, -8.026], [-6.062, 8.448, -7.987], [-8.341, 12.039, -5.5], [-6.256, 8.427, -5.5], [-4.17, 12.039, -5.5], [-4.17, 4.816, -5.5], [-2.085, 8.427, -5.5], [4.17, 4.816, -5.5], [0.0, 4.816, -5.5], [-6.256, 10.835, -4.666], [-4.17, 7.223, -4.666], [-2.085, 10.835, -4.666], [-2.085, 3.612, -4.666], [0.0, 7.223, -4.666], [0.0, 0.0, -4.666], [2.085, 3.612, -4.666], [-6.256, 10.835, -2.112], [-4.17, 7.223, -2.112], [-2.085, 10.835, -2.112], [-2.085, 3.612, -2.112], [0.0, 7.223, -2.112], [0.0, 0.0, -2.112], [2.085, 3.612, -2.112], [-8.341, 12.039, -1.277], [-6.256, 8.427, -1.277], [-4.17, 12.039, -1.277], [-4.17, 4.816, -1.277], [-2.085, 8.427, -1.277], [4.17, 4.816, -1.277], [0.0, 4.816, -1.277], [-8.341, 12.039, 1.277], [-6.256, 8.427, 1.277], [-4.17, 12.039, 1.277], [-4.17, 4.816, 1.277], [-2.085, 8.427, 1.277], [4.17, 4.816, 1.277], [0.0, 4.816, 1.277], [-6.256, 10.835, 2.112], [-4.17, 7.223, 2.112], [-2.085, 10.835, 2.112], [-2.085, 3.612, 2.112], [0.0, 7.223, 2.112], [0.0, 0.0, 2.112], [2.085, 3.612, 2.112], [-6.256, 10.835, 4.666], [-4.17, 7.223, 4.666], [-2.085, 10.835, 4.666], [-2.085, 3.612, 4.666], [0.0, 7.223, 4.666], [0.0, 0.0, 4.666], [2.085, 3.612, 4.666], [-8.341, 12.039, 5.5], [-6.256, 8.427, 5.5], [-4.17, 12.039, 5.5], [-4.17, 4.816, 5.5], [-2.085, 8.427, 5.5], [4.17, 4.816, 5.5], [0.0, 4.816, 5.5], [-6.218, 8.431, 8.023], [-4.149, 4.85, 8.023], [-2.09, 8.427, 8.029], [-0.046, 4.836, 8.03], [-4.179, 11.994, 8.03], [4.12, 4.795, 8.035], [-8.387, 12.01, 8.035], [-4.22, 14.399, 8.821], [2.017, 3.597, 8.82], [0.02, 7.264, 8.839], [-2.043, 10.837, 8.842], [-2.109, 3.598, 8.919], [-6.283, 10.824, 8.921], [-4.157, 7.234, 8.992], [-4.332, 14.235, 11.326], [0.187, 7.43, 11.328], [1.819, 3.584, 11.325], [-1.814, 10.895, 11.331], [-2.048, 3.526, 11.418], [-6.314, 10.911, 11.419], [-3.979, 7.334, 11.49], [3.987, 4.549, 12.17], [1.758, 1.185, 12.17], [-0.057, 5.102, 12.2], [-3.953, 11.853, 12.201], [-1.913, 8.527, 12.31], [-4.08, 4.889, 12.53], [-6.146, 8.467, 12.534], [-6.333, 12.381, 13.966], [-0.787, 2.777, 13.966], [-5.175, 6.654, 14.728], [1.626, 2.049, 14.806], [4.668, 4.003, 14.806], [-0.207, 5.238, 14.84], [-3.914, 11.658, 14.842], [-6.952, 9.781, 14.842], [-3.351, 3.545, 14.842], [-2.04, 8.462, 14.858], [2.239, 4.603, 15.703], [-9.494, 10.481, 15.706], [-2.694, 5.989, 15.699], [0.42, 7.788, 15.693], [-4.505, 9.127, 15.702], [-1.391, 10.924, 15.695], [-6.337, 12.275, 16.145], [-0.881, 2.823, 16.145], [1.327, 6.225, 17.108], [-2.289, 12.49, 17.108], [-0.473, 9.361, 17.117], [-4.277, 5.08, 17.122], [-1.13, 6.892, 17.124], [-3.615, 7.547, 17.122], [-6.082, 8.206, 17.124], [-2.939, 10.026, 17.127], [3.143, 3.073, 17.195], [0.06, 1.19, 17.197], [-1.833, 4.464, 17.199], [-5.394, 10.631, 17.202], [3.745, 5.495, 17.214], [-7.966, 11.336, 17.216], [0.738, 3.762, 17.224], [-4.717, 13.209, 17.227], [-7.003, 9.768, 18.501], [1.602, 2.133, 18.531], [-0.219, 5.331, 18.503], [-2.044, 8.451, 18.468], [-3.835, 11.596, 18.503], [4.73, 3.938, 18.53], [-3.384, 3.502, 18.501], [-5.171, 6.647, 18.481], [-4.518, 9.124, 19.646], [-6.341, 12.278, 19.668], [2.253, 4.622, 19.673], [0.425, 7.788, 19.647], [-1.385, 10.922, 19.648], [-9.471, 10.482, 19.673], [-0.882, 2.823, 19.668], [-2.699, 5.974, 19.646], [-6.996, 9.797, 20.82], [1.602, 2.134, 20.839], [-0.223, 5.299, 20.823], [-2.044, 8.446, 20.801], [-3.866, 11.607, 20.822], [4.729, 3.939, 20.84], [-3.353, 3.49, 20.822], [-5.17, 6.643, 20.808], [-6.081, 8.219, 22.128], [-7.908, 11.382, 22.14], [0.688, 3.718, 22.146], [-1.133, 6.874, 22.136], [-2.953, 10.024, 22.124], [-4.781, 13.188, 22.143], [3.816, 5.524, 22.15], [-4.261, 5.067, 22.135], [-5.434, 10.707, 22.148], [3.165, 3.037, 22.166], [1.343, 6.195, 22.157], [-0.478, 9.347, 22.139], [-8.561, 8.901, 22.153], [0.036, 1.232, 22.164], [-1.785, 4.388, 22.154], [-3.604, 7.543, 22.141], [-4.516, 9.124, 23.45], [-6.348, 12.288, 23.47], [2.252, 4.617, 23.482], [0.435, 7.773, 23.469], [-1.391, 10.926, 23.451], [-9.475, 10.486, 23.47], [-0.872, 2.812, 23.481], [-2.695, 5.966, 23.466], [-2.039, 8.445, 24.622], [-3.872, 11.619, 24.623], [4.725, 3.944, 24.639], [-3.342, 3.481, 24.644], [-5.169, 6.642, 24.622], [-7.0, 9.802, 24.62], [1.604, 2.134, 24.632], [-0.22, 5.293, 24.638], [-4.511, 9.125, 25.757], [-6.368, 12.298, 25.789], [2.242, 4.595, 25.809], [0.436, 7.77, 25.787], [-1.395, 10.917, 25.76], [-9.487, 10.519, 25.792], [-0.837, 2.799, 25.804], [-2.689, 5.966, 25.78]]}, "structure_relaxed_in_r2scan": {"lattice_angstrom": [[6.256, 3.612, 0.0], [-10.426, 10.835, 0.0], [-5.001, 0.215, 42.802]], "species": ["Ni", "Ni", "Ni", "Ni", "Ni", "Ni", "Ni", "Ni", "Ni", "Ni", "Ni", "Ni", "Ni", "Ni", "Ni", "Ni", "Si", "Si", "Si", "Si", "Si", "Si", "Si", "Si", "Zr", "Zr", "Zr", "Zr", "Zr", "Zr", "Zr", "Zr", "S", "S", "S", "S", "S", "S", "S", "Zr", "S", "Cd", "Cd", "Cd", "Cd", "Cd", "S", "Cd", "Cd", "S", "S", "S", "S", "S", "S", "Cd", "Cd", "Cd", "Cd", "Cd", "Cd", "Cd", "S", "S", "S", "S", "S", "S", "S", "Cd", "Cd", "Cd", "Cd", "Cd", "Cd", "Cd", "S", "S", "S", "S", "S", "S", "S", "Cd", "Cd", "Cd", "Cd", "Cd", "Cd", "Cd", "S", "S", "S", "S", "S", "S", "S", "Cd", "Cd", "Cd", "Cd", "Cd", "Cd", "Cd", "S", "S", "S", "S", "S", "S", "S", "Cd", "Cd", "Cd", "Cd", "Cd", "Cd", "Cd", "S", "S", "S", "S", "S", "S", "S", "Cd", "Cd", "Cd", "Cd", "Cd", "Cd", "Cd", "S", "S", "S", "S", "S", "S", "S", "S", "S", "Zr", "Zr", "Zr", "Zr", "Zr", "Zr", "Zr", "Zr", "Si", "Si", "Si", "Si", "Si", "Si", "Si", "Si", "Ni", "Ni", "Ni", "Ni", "Ni", "Ni", "Ni", "Ni", "Ni", "Ni", "Ni", "Ni", "Ni", "Ni", "Ni", "Ni", "Si", "Si", "Si", "Si", "Si", "Si", "Si", "Si", "Zr", "Zr", "Zr", "Zr", "Zr", "Zr", "Zr", "Zr", "Si", "Si", "Si", "Si", "Si", "Si", "Si", "Si", "Ni", "Ni", "Ni", "Ni", "Ni", "Ni", "Ni", "Ni", "Ni", "Ni", "Ni", "Ni", "Ni", "Ni", "Ni", "Ni", "Si", "Si", "Si", "Si", "Si", "Si", "Si", "Si", "Zr", "Zr", "Zr", "Zr", "Zr", "Zr", "Zr", "Zr", "Si", "Si", "Si", "Si", "Si", "Si", "Si", "Si"], "cartesian_positions_angstrom": [[-3.611, 8.676, -15.738], [-0.396, 10.521, -15.734], [-1.06, 7.976, -15.721], [3.268, 4.199, -15.714], [2.57, 1.676, -15.702], [-6.078, 9.414, -15.64], [1.433, 7.348, -15.678], [0.042, 2.341, -15.699], [-1.76, 5.505, -15.67], [0.732, 4.876, -15.744], [-4.214, 6.205, -15.594], [-8.553, 10.039, -15.657], [-2.946, 11.217, -15.643], [-2.381, 3.042, -15.589], [5.707, 3.47, -15.575], [-5.394, 11.868, -15.543], [-1.98, 9.561, -14.544], [1.656, 3.302, -14.496], [-0.154, 6.43, -14.45], [-3.3, 4.614, -14.253], [-5.138, 7.812, -14.276], [4.775, 5.055, -14.23], [-7.037, 10.963, -14.234], [-3.794, 12.791, -14.107], [-4.442, 10.244, -13.416], [-7.58, 8.376, -13.393], [0.989, 0.919, -13.253], [-0.811, 3.967, -13.278], [-2.667, 7.096, -13.303], [2.303, 5.734, -13.24], [0.49, 8.926, -13.271], [4.093, 2.635, -13.177], [-2.085, 9.524, -12.253], [-0.168, 6.457, -12.133], [1.802, 3.287, -11.812], [-5.754, 11.38, -11.422], [-2.401, 3.148, -11.436], [-4.142, 6.207, -11.39], [5.715, 4.057, -11.208], [-3.723, 12.692, -11.363], [-7.598, 8.798, -10.852], [-4.177, 7.176, -9.112], [-2.18, 3.585, -9.01], [-6.348, 10.726, -8.979], [-1.932, 10.886, -8.85], [-0.1, 0.152, -8.638], [-4.159, 12.063, -8.155], [2.05, 3.552, -9.197], [-0.003, 7.17, -8.566], [-2.114, 8.452, -8.149], [-0.037, 4.72, -8.132], [-8.32, 12.061, -8.066], [-4.187, 4.811, -8.018], [3.972, 4.817, -8.014], [-6.068, 8.417, -7.96], [-8.341, 12.039, -5.5], [-6.256, 8.427, -5.5], [-4.17, 12.039, -5.5], [-4.17, 4.816, -5.5], [-2.085, 8.427, -5.5], [4.17, 4.816, -5.5], [0.0, 4.816, -5.5], [-6.256, 10.835, -4.666], [-4.17, 7.223, -4.666], [-2.085, 10.835, -4.666], [-2.085, 3.612, -4.666], [0.0, 7.223, -4.666], [0.0, 0.0, -4.666], [2.085, 3.612, -4.666], [-6.256, 10.835, -2.112], [-4.17, 7.223, -2.112], [-2.085, 10.835, -2.112], [-2.085, 3.612, -2.112], [0.0, 7.223, -2.112], [0.0, 0.0, -2.112], [2.085, 3.612, -2.112], [-8.341, 12.039, -1.277], [-6.256, 8.427, -1.277], [-4.17, 12.039, -1.277], [-4.17, 4.816, -1.277], [-2.085, 8.427, -1.277], [4.17, 4.816, -1.277], [0.0, 4.816, -1.277], [-8.341, 12.039, 1.277], [-6.256, 8.427, 1.277], [-4.17, 12.039, 1.277], [-4.17, 4.816, 1.277], [-2.085, 8.427, 1.277], [4.17, 4.816, 1.277], [0.0, 4.816, 1.277], [-6.256, 10.835, 2.112], [-4.17, 7.223, 2.112], [-2.085, 10.835, 2.112], [-2.085, 3.612, 2.112], [0.0, 7.223, 2.112], [0.0, 0.0, 2.112], [2.085, 3.612, 2.112], [-6.256, 10.835, 4.666], [-4.17, 7.223, 4.666], [-2.085, 10.835, 4.666], [-2.085, 3.612, 4.666], [0.0, 7.223, 4.666], [0.0, 0.0, 4.666], [2.085, 3.612, 4.666], [-8.341, 12.039, 5.5], [-6.256, 8.427, 5.5], [-4.17, 12.039, 5.5], [-4.17, 4.816, 5.5], [-2.085, 8.427, 5.5], [4.17, 4.816, 5.5], [0.0, 4.816, 5.5], [-6.212, 8.438, 8.039], [-4.139, 4.848, 8.039], [-2.072, 8.435, 8.045], [-0.045, 4.847, 8.046], [-4.166, 11.984, 8.046], [4.136, 4.812, 8.049], [-8.36, 12.01, 8.049], [-4.205, 14.4, 8.778], [2.027, 3.605, 8.777], [0.03, 7.269, 8.848], [-2.03, 10.838, 8.848], [-2.099, 3.604, 8.922], [-6.269, 10.826, 8.925], [-4.143, 7.238, 8.966], [-4.322, 14.242, 11.31], [0.215, 7.434, 11.377], [1.829, 3.581, 11.31], [-1.794, 10.915, 11.376], [-2.028, 3.52, 11.468], [-6.301, 10.93, 11.471], [-3.973, 7.331, 11.497], [3.996, 4.531, 12.136], [1.755, 1.195, 12.14], [-0.037, 5.096, 12.182], [-3.943, 11.869, 12.186], [-1.906, 8.531, 12.303], [-4.068, 4.914, 12.545], [-6.114, 8.46, 12.546], [-6.357, 12.345, 13.996], [-0.828, 2.767, 13.991], [-5.178, 6.656, 14.779], [1.614, 2.05, 14.823], [4.664, 3.987, 14.819], [-0.224, 5.208, 14.878], [-3.943, 11.656, 14.882], [-6.944, 9.812, 14.904], [-3.317, 3.533, 14.909], [-2.037, 8.461, 14.877], [2.242, 4.611, 15.698], [-9.486, 10.477, 15.7], [-2.693, 5.997, 15.716], [0.414, 7.769, 15.701], [-4.499, 9.126, 15.722], [-1.411, 10.931, 15.713], [-6.351, 12.285, 16.2], [-0.88, 2.813, 16.196], [1.326, 6.225, 17.134], [-2.293, 12.491, 17.141], [-0.473, 9.364, 17.135], [-4.28, 5.074, 17.137], [-1.134, 6.892, 17.161], [-3.621, 7.544, 17.164], [-6.09, 8.211, 17.146], [-2.943, 10.026, 17.164], [3.137, 3.086, 17.219], [0.063, 1.181, 17.215], [-1.84, 4.464, 17.233], [-5.399, 10.629, 17.235], [3.736, 5.49, 17.256], [-7.98, 11.331, 17.26], [0.748, 3.77, 17.251], [-4.709, 13.214, 17.257], [-7.008, 9.767, 18.52], [1.597, 2.133, 18.544], [-0.218, 5.33, 18.515], [-2.042, 8.457, 18.48], [-3.839, 11.599, 18.519], [4.728, 3.937, 18.546], [-3.392, 3.502, 18.515], [-5.181, 6.643, 18.493], [-4.522, 9.129, 19.668], [-6.344, 12.284, 19.691], [2.251, 4.617, 19.72], [0.421, 7.784, 19.671], [-1.394, 10.926, 19.672], [-9.476, 10.482, 19.72], [-0.881, 2.817, 19.683], [-2.699, 5.976, 19.662], [-6.997, 9.8, 20.844], [1.6, 2.132, 20.864], [-0.229, 5.298, 20.842], [-2.047, 8.454, 20.82], [-3.869, 11.606, 20.847], [4.728, 3.942, 20.867], [-3.351, 3.496, 20.84], [-5.175, 6.645, 20.821], [-6.083, 8.219, 22.144], [-7.912, 11.379, 22.159], [0.68, 3.719, 22.154], [-1.138, 6.878, 22.145], [-2.955, 10.027, 22.149], [-4.783, 13.188, 22.166], [3.812, 5.53, 22.161], [-4.266, 5.071, 22.144], [-5.436, 10.708, 22.177], [3.164, 3.036, 22.193], [1.339, 6.199, 22.178], [-0.482, 9.357, 22.162], [-8.564, 8.903, 22.184], [0.037, 1.231, 22.197], [-1.788, 4.392, 22.183], [-3.611, 7.55, 22.159], [-4.522, 9.126, 23.48], [-6.354, 12.286, 23.493], [2.25, 4.617, 23.49], [0.426, 7.779, 23.484], [-1.393, 10.933, 23.484], [-9.476, 10.488, 23.501], [-0.876, 2.81, 23.504], [-2.702, 5.975, 23.481], [-2.047, 8.454, 24.641], [-3.872, 11.615, 24.636], [4.725, 3.939, 24.656], [-3.35, 3.488, 24.655], [-5.178, 6.65, 24.622], [-7.002, 9.804, 24.654], [1.601, 2.136, 24.657], [-0.222, 5.296, 24.628], [-4.494, 9.13, 25.804], [-6.364, 12.307, 25.82], [2.233, 4.602, 25.823], [0.405, 7.766, 25.811], [-1.411, 10.914, 25.812], [-9.507, 10.523, 25.838], [-0.839, 2.802, 25.838], [-2.672, 5.988, 25.807]]}}, {"contact_face": "(101)", "contact_strains_percent": [3.1, -5.9], "area_angstrom2": 75.3, "formula": "Cd34Ni32S41Si32Zr21", "electron_barrier_eV": 0.78, "hole_barrier_eV": 1.39, "interface_energy_J_per_m2": 0.3, "rough_electron_barrier_at_the_opposite_face_eV": -0.1, "k_mesh": [4, 4, 1], "largest_force_eV_per_angstrom": 0.092, "relaxation_settled": true, "thickest_mixed_layer_angstrom": 0.5, "contact_atoms": 85, "contact_atoms_over_3.6_angstrom_from_the_semiconductors": 57, "structure_from_the_learned_potential": {"lattice_angstrom": [[6.256, 3.612, 0.0], [-8.341, 7.223, 0.0], [0.21, 1.667, 40.995]], "species": ["Ni", "Ni", "Ni", "Ni", "Si", "Si", "Si", "Si", "Si", "Si", "Si", "Si", "Ni", "Ni", "Ni", "Ni", "Zr", "Zr", "Zr", "Zr", "S", "S", "S", "S", "S", "Zr", "S", "Cd", "Cd", "Cd", "Cd", "S", "Cd", "S", "S", "S", "S", "Cd", "Cd", "Cd", "Cd", "Cd", "S", "S", "S", "S", "S", "Cd", "Cd", "Cd", "Cd", "Cd", "S", "S", "S", "S", "S", "Cd", "Cd", "Cd", "Cd", "Cd", "S", "S", "S", "S", "S", "Cd", "Cd", "Cd", "Cd", "Cd", "S", "S", "S", "S", "S", "Cd", "Cd", "Cd", "Cd", "Cd", "S", "S", "S", "S", "S", "Cd", "Cd", "Cd", "S", "S", "Cd", "S", "S", "S", "Zr", "Zr", "Zr", "Zr", "Ni", "Ni", "Ni", "Ni", "Si", "Si", "Si", "Si", "Si", "Si", "Si", "Si", "Ni", "Ni", "Ni", "Ni", "Zr", "Zr", "Zr", "Zr", "Ni", "Ni", "Ni", "Ni", "Si", "Si", "Si", "Si", "Si", "Si", "Si", "Si", "Ni", "Ni", "Ni", "Ni", "Zr", "Zr", "Zr", "Zr", "Ni", "Ni", "Ni", "Ni", "Si", "Si", "Si", "Si", "Si", "Si", "Si", "Si", "Ni", "Ni", "Ni", "Ni", "Zr", "Zr", "Zr", "Zr"], "cartesian_positions_angstrom": [[-4.817, 8.329, -15.538], [-0.061, 1.896, -15.525], [2.499, 6.492, -15.4], [-1.101, 7.362, -15.316], [1.978, 2.671, -15.111], [-1.653, 3.428, -15.018], [0.937, 8.096, -14.938], [-2.789, 8.772, -14.819], [-0.432, 0.196, -14.132], [-4.838, 6.6, -14.078], [-1.211, 5.472, -14.051], [2.249, 4.739, -14.04], [-6.626, 7.979, -13.899], [-1.951, 1.719, -13.548], [0.714, 6.323, -13.486], [-2.735, 6.992, -13.352], [0.322, 3.05, -12.974], [-3.367, 4.31, -12.85], [-0.93, 9.109, -12.771], [3.671, 2.542, -12.808], [1.797, 0.956, -11.74], [0.688, 7.496, -11.475], [-1.76, 2.849, -11.434], [-2.847, 6.277, -11.218], [1.856, 4.104, -11.159], [-0.523, 5.282, -11.17], [-2.862, 9.617, -11.05], [-4.024, 7.469, -9.228], [0.023, 0.078, -9.034], [-2.288, 3.489, -8.826], [2.094, 3.501, -8.748], [-0.128, 4.901, -8.343], [0.057, 7.45, -8.659], [-6.187, 8.322, -8.115], [-4.109, 4.991, -8.066], [4.176, 4.768, -8.023], [-2.054, 8.517, -7.985], [-6.256, 8.427, -5.5], [-4.17, 4.816, -5.5], [-2.085, 8.427, -5.5], [4.17, 4.816, -5.5], [0.0, 4.816, -5.5], [-4.17, 7.223, -4.666], [-2.085, 3.612, -4.666], [0.0, 7.223, -4.666], [0.0, 0.0, -4.666], [2.085, 3.612, -4.666], [-4.17, 7.223, -2.112], [-2.085, 3.612, -2.112], [0.0, 7.223, -2.112], [0.0, 0.0, -2.112], [2.085, 3.612, -2.112], [-6.256, 8.427, -1.277], [-4.17, 4.816, -1.277], [-2.085, 8.427, -1.277], [4.17, 4.816, -1.277], [0.0, 4.816, -1.277], [-6.256, 8.427, 1.277], [-4.17, 4.816, 1.277], [-2.085, 8.427, 1.277], [4.17, 4.816, 1.277], [0.0, 4.816, 1.277], [-4.17, 7.223, 2.112], [-2.085, 3.612, 2.112], [0.0, 7.223, 2.112], [0.0, 0.0, 2.112], [2.085, 3.612, 2.112], [-4.17, 7.223, 4.666], [-2.085, 3.612, 4.666], [0.0, 7.223, 4.666], [0.0, 0.0, 4.666], [2.085, 3.612, 4.666], [-6.256, 8.427, 5.5], [-4.17, 4.816, 5.5], [-2.085, 8.427, 5.5], [4.17, 4.816, 5.5], [0.0, 4.816, 5.5], [-6.399, 8.332, 8.028], [4.283, 4.618, 7.994], [-4.27, 4.763, 8.042], [0.002, 5.03, 8.059], [-1.975, 8.527, 8.11], [-2.043, 3.558, 8.686], [2.028, 3.59, 8.792], [-4.172, 7.248, 8.768], [-0.002, 7.298, 9.101], [6.255, 3.619, 9.135], [-4.78, 6.629, 11.048], [-1.817, 2.603, 10.891], [1.787, 3.354, 11.216], [0.405, 5.41, 12.244], [3.978, 4.192, 12.298], [0.746, 7.988, 12.393], [1.526, 1.346, 12.781], [-3.001, 7.712, 12.846], [-2.59, 3.849, 12.933], [-1.516, 5.997, 14.046], [2.202, 5.24, 14.09], [-5.176, 6.971, 14.117], [-0.508, 0.587, 14.159], [1.615, 2.254, 14.818], [-3.11, 8.631, 14.869], [-1.984, 3.259, 14.963], [0.556, 7.763, 15.016], [-1.044, 9.246, 15.24], [0.107, 3.809, 15.284], [3.636, 2.912, 15.307], [-3.653, 4.769, 15.314], [0.339, 5.918, 16.212], [3.985, 5.026, 16.222], [-6.965, 7.715, 16.254], [-3.316, 6.845, 16.267], [-0.214, 2.064, 16.656], [2.387, 6.6, 16.668], [-4.918, 8.389, 16.691], [-1.269, 7.489, 16.688], [-1.719, 4.656, 17.567], [1.924, 3.741, 17.555], [-5.385, 5.585, 17.609], [-2.774, 10.054, 17.569], [0.414, 6.37, 18.419], [4.044, 5.47, 18.416], [-3.227, 7.274, 18.453], [1.441, 0.943, 18.442], [-1.171, 7.894, 18.926], [-3.79, 3.392, 18.907], [-4.836, 8.774, 18.925], [-0.151, 2.461, 18.904], [-7.104, 6.395, 19.788], [-3.444, 5.49, 19.78], [3.827, 3.68, 19.729], [0.187, 4.579, 19.742], [-1.385, 6.119, 20.272], [2.237, 5.217, 20.234], [-5.039, 7.009, 20.284], [-0.372, 0.682, 20.263], [-1.871, 3.301, 21.1], [1.77, 2.373, 21.097], [0.745, 7.829, 21.136], [-2.9, 8.714, 21.136], [0.283, 5.0, 21.959], [3.897, 4.108, 21.924], [-3.356, 5.906, 21.996], [-7.025, 6.78, 22.014], [-1.302, 6.542, 22.492], [2.329, 5.657, 22.448], [-4.96, 7.417, 22.498], [-0.301, 1.046, 22.489], [-0.966, 8.643, 23.397], [-3.594, 4.139, 23.342], [3.726, 2.329, 23.272], [0.045, 3.192, 23.252], [-1.524, 4.731, 23.786], [2.103, 3.834, 23.704], [-5.169, 5.659, 23.862], [-2.562, 10.136, 23.921], [-2.022, 1.961, 24.616], [1.618, 1.019, 24.667], [0.604, 6.447, 24.654], [-3.016, 7.356, 24.703]]}, "structure_relaxed_in_r2scan": {"lattice_angstrom": [[6.256, 3.612, 0.0], [-8.341, 7.223, 0.0], [0.158, 1.674, 41.014]], "species": ["Ni", "Ni", "Ni", "Ni", "Si", "Si", "Si", "Si", "Si", "Si", "Si", "Si", "Ni", "Ni", "Ni", "Ni", "Zr", "Zr", "Zr", "Zr", "S", "S", "S", "S", "S", "Zr", "S", "Cd", "Cd", "Cd", "Cd", "S", "Cd", "S", "S", "S", "S", "Cd", "Cd", "Cd", "Cd", "Cd", "S", "S", "S", "S", "S", "Cd", "Cd", "Cd", "Cd", "Cd", "S", "S", "S", "S", "S", "Cd", "Cd", "Cd", "Cd", "Cd", "S", "S", "S", "S", "S", "Cd", "Cd", "Cd", "Cd", "Cd", "S", "S", "S", "S", "S", "Cd", "Cd", "Cd", "Cd", "Cd", "S", "S", "S", "S", "S", "Cd", "Cd", "Cd", "S", "S", "Cd", "S", "S", "S", "Zr", "Zr", "Zr", "Zr", "Ni", "Ni", "Ni", "Ni", "Si", "Si", "Si", "Si", "Si", "Si", "Si", "Si", "Ni", "Ni", "Ni", "Ni", "Zr", "Zr", "Zr", "Zr", "Ni", "Ni", "Ni", "Ni", "Si", "Si", "Si", "Si", "Si", "Si", "Si", "Si", "Ni", "Ni", "Ni", "Ni", "Zr", "Zr", "Zr", "Zr", "Ni", "Ni", "Ni", "Ni", "Si", "Si", "Si", "Si", "Si", "Si", "Si", "Si", "Ni", "Ni", "Ni", "Ni", "Zr", "Zr", "Zr", "Zr"], "cartesian_positions_angstrom": [[-4.804, 8.332, -15.536], [-0.058, 1.898, -15.549], [2.512, 6.493, -15.388], [-1.087, 7.387, -15.317], [1.973, 2.648, -15.13], [-1.636, 3.432, -15.006], [0.954, 8.088, -14.944], [-2.771, 8.832, -14.844], [-0.432, 0.234, -14.142], [-4.875, 6.599, -14.083], [-1.214, 5.486, -14.058], [2.249, 4.704, -14.068], [-6.633, 7.995, -13.874], [-1.981, 1.734, -13.534], [0.717, 6.319, -13.509], [-2.763, 7.012, -13.38], [0.346, 3.025, -12.954], [-3.362, 4.34, -12.87], [-0.952, 9.112, -12.789], [3.703, 2.548, -12.836], [1.825, 1.013, -11.72], [0.683, 7.516, -11.494], [-1.779, 2.861, -11.432], [-2.874, 6.342, -11.234], [1.804, 4.176, -11.131], [-0.58, 5.297, -11.26], [-2.843, 9.662, -11.062], [-4.025, 7.418, -9.2], [0.034, 0.071, -9.024], [-2.26, 3.473, -8.827], [2.065, 3.489, -8.766], [-0.122, 4.842, -8.196], [0.047, 7.364, -8.694], [-6.178, 8.308, -8.088], [-4.125, 4.948, -8.057], [4.175, 4.738, -8.008], [-2.045, 8.496, -7.982], [-6.256, 8.427, -5.5], [-4.17, 4.816, -5.5], [-2.085, 8.427, -5.5], [4.17, 4.816, -5.5], [0.0, 4.816, -5.5], [-4.17, 7.223, -4.666], [-2.085, 3.612, -4.666], [0.0, 7.223, -4.666], [0.0, 0.0, -4.666], [2.085, 3.612, -4.666], [-4.17, 7.223, -2.112], [-2.085, 3.612, -2.112], [0.0, 7.223, -2.112], [0.0, 0.0, -2.112], [2.085, 3.612, -2.112], [-6.256, 8.427, -1.277], [-4.17, 4.816, -1.277], [-2.085, 8.427, -1.277], [4.17, 4.816, -1.277], [0.0, 4.816, -1.277], [-6.256, 8.427, 1.277], [-4.17, 4.816, 1.277], [-2.085, 8.427, 1.277], [4.17, 4.816, 1.277], [0.0, 4.816, 1.277], [-4.17, 7.223, 2.112], [-2.085, 3.612, 2.112], [0.0, 7.223, 2.112], [0.0, 0.0, 2.112], [2.085, 3.612, 2.112], [-4.17, 7.223, 4.666], [-2.085, 3.612, 4.666], [0.0, 7.223, 4.666], [0.0, 0.0, 4.666], [2.085, 3.612, 4.666], [-6.256, 8.427, 5.5], [-4.17, 4.816, 5.5], [-2.085, 8.427, 5.5], [4.17, 4.816, 5.5], [0.0, 4.816, 5.5], [-6.403, 8.343, 8.031], [4.268, 4.632, 8.009], [-4.274, 4.77, 8.048], [0.001, 5.0, 8.066], [-1.985, 8.517, 8.128], [-2.056, 3.552, 8.674], [2.034, 3.585, 8.798], [-4.186, 7.248, 8.765], [-0.004, 7.278, 9.074], [6.249, 3.621, 9.124], [-4.803, 6.61, 11.064], [-1.754, 2.665, 10.918], [1.782, 3.352, 11.251], [0.385, 5.38, 12.244], [3.992, 4.218, 12.28], [0.771, 7.944, 12.412], [1.542, 1.281, 12.765], [-2.988, 7.706, 12.855], [-2.576, 3.867, 12.952], [-1.51, 6.019, 14.091], [2.227, 5.257, 14.097], [-5.15, 6.94, 14.13], [-0.502, 0.578, 14.169], [1.628, 2.245, 14.787], [-3.116, 8.634, 14.87], [-1.936, 3.262, 14.971], [0.581, 7.768, 15.028], [-1.048, 9.236, 15.253], [0.151, 3.812, 15.288], [3.635, 2.923, 15.306], [-3.622, 4.755, 15.336], [0.383, 5.912, 16.228], [4.011, 5.022, 16.226], [-6.946, 7.718, 16.241], [-3.293, 6.854, 16.267], [-0.191, 2.067, 16.654], [2.424, 6.596, 16.696], [-4.904, 8.384, 16.682], [-1.24, 7.457, 16.7], [-1.69, 4.646, 17.561], [1.943, 3.731, 17.55], [-5.374, 5.579, 17.601], [-2.758, 10.048, 17.554], [0.428, 6.373, 18.432], [4.047, 5.474, 18.414], [-3.223, 7.278, 18.45], [1.439, 0.948, 18.423], [-1.17, 7.889, 18.934], [-3.78, 3.399, 18.926], [-4.838, 8.774, 18.916], [-0.148, 2.465, 18.905], [-7.091, 6.404, 19.779], [-3.424, 5.501, 19.792], [3.836, 3.682, 19.729], [0.199, 4.58, 19.756], [-1.368, 6.12, 20.299], [2.244, 5.223, 20.249], [-5.022, 7.016, 20.292], [-0.364, 0.686, 20.269], [-1.863, 3.295, 21.111], [1.764, 2.382, 21.103], [0.74, 7.841, 21.141], [-2.909, 8.721, 21.135], [0.268, 5.009, 21.977], [3.87, 4.107, 21.92], [-3.376, 5.922, 22.007], [-7.05, 6.782, 22.003], [-1.325, 6.549, 22.515], [2.312, 5.669, 22.458], [-4.991, 7.419, 22.505], [-0.324, 1.05, 22.494], [-0.986, 8.66, 23.412], [-3.61, 4.155, 23.366], [3.703, 2.339, 23.292], [0.018, 3.195, 23.263], [-1.544, 4.74, 23.811], [2.075, 3.843, 23.702], [-5.188, 5.671, 23.878], [-2.589, 10.145, 23.931], [-2.062, 1.955, 24.636], [1.588, 1.034, 24.696], [0.566, 6.464, 24.678], [-3.05, 7.375, 24.742]]}}], "notes_on_the_results": {"notes": ["in cells 1, 2 and 3 the two interfaces together are rich in the semiconductor's anions, as the search could choose among a face's endings and add atoms; a real contact with fewer to draw on could have another barrier", "at electron barriers under 0.18 eV the Fermi level is inside r²SCAN's own conduction band, whose electrons may hold the barrier up", "the search could add or remove atoms at the chemical potentials given, as if from a reservoir, and the interface energy includes what that gained; had the two crystals been their only source, with pure elements left over, the same cells would give 2.65 J/m², or less if those elements reacted in turn", "the calculated gap is 0.2 to 0.4 eV narrower than the measured one"]}, "run_times": ["structure search with the learned potential PET-MAD, 4 runs (160 to 237 atoms): 595 to 1,174 s each on 16 vCPUs (AMD EPYC, Intel Xeon).", "r²SCAN relaxation in our DFT code, 2 runs (160 atoms): 240 to 575 s each on 16 vCPUs (AMD EPYC, Intel Xeon).", "r²SCAN single point in our DFT code (160 atoms): 1,288 s on 16 vCPUs (AMD EPYC).", "r²SCAN relaxation in our DFT code (237 atoms): 605 s on 60 vCPUs (Intel Xeon).", "r²SCAN single point in our DFT code (237 atoms): 337 s on 60 vCPUs (Intel Xeon).", "r²SCAN single point in our DFT code (160 atoms): 437 s on 16 vCPUs (AMD EPYC)."]}